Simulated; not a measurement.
{"formula": "CuSb2F12", "space_group": "P-1", "property": "lattice thermal conductivity", "of": {"temperature_K": 600}, "method": {"name": "the phonons' Boltzmann equation with three-phonon, four-phonon and isotope scattering but none by spins, and wave-like tunnelling between branches, on forces from r²SCAN+rVV10", "program": "The DFT code, phono3py 4.13 and FourPhonon 1.3, with our own scripts for the force constants", "known_error": "In our tests near 300 K, some in PBEsol, crystals that were too anharmonic for this method or had imaginary modes came out at 0.3 to 4 times the measured value."}, "notes": ["The crystal is taken as perfectly ordered, and any mixing of its elements on one kind of site, as in a solid solution, would usually lower the conductivity, and greatly if their masses differ widely.", "The forces are those of the antiferromagnetic state that was calculated, at 0 K. Heat that the spins carry is left out, and so is their scattering of phonons. That scattering would lower the lattice's part, above all where the spins are disordered. In our test at 300 K, MnF₂, MnO and MnTe, and NiO and Fe₂O₃ with a U, came out at 0.7 to 1.4 times their measured conductivities, but Cr₂O₃ at 3.4 times.", "An element's sites are numbered in the order in which the structure lists them.", "Wavevectors q are in the reciprocal axes of the conventional cell.", "The values leave out spin–orbit coupling.", "The remaining notes are on the crystal's structure and ground state.", "Without a U, the gap in r²SCAN+rVV10 of a compound with moments on an open d shell can be several times too narrow.", "r²SCAN+rVV10 can choose the wrong magnetic order, or give one to a crystal that really has none."], "caution": "Some of these results are doubtful; see the notes after them.", "structure": {"cell": {"a": 4.925, "b": 5.277, "c": 8.494, "alpha": 75.34, "beta": 88.61, "gamma": 63.9}, "sites": [["Cu", "1a", 0, 0, 0], ["Sb", "2i", 0.2257, 0.5126, 0.7313], ["F", "2i", 0.1914, 0.2591, 0.2783], ["F", "2i", 0.1915, 0.2524, 0.9382], ["F", "2i", 0.1945, 0.2552, 0.6271], ["F", "2i", 0.2644, 0.7372, 0.8751], ["F", "2i", 0.2952, 0.7491, 0.5501], ["F", "2i", 0.3502, 0.7251, 0.2062]], "relaxed_in": "r²SCAN+rVV10", "starting_structure": "a guess, made by putting other elements into another crystal's structure, and relaxing or resizing it with learned potentials"}, "values": {"conductivity_W_per_m_K": null}, "ground_state": {"method": "r²SCAN+rVV10", "program": "dft", "energy_above_hull_meV_per_atom": 0, "magnetic_order": "antiferromagnetic"}, "notes_on_the_results": {"notes": ["The conductivity isn't settled, since at 600 K the calculated widths of its phonons are on average 9.1% of their frequencies, and we trust this perturbation theory only up to 8%. Without four-phonon scattering, whose calculated rates are unsure once they are so high, the mean width would be 5.4%. The fitted force constants give no imaginary phonon.", "Much of the heat would pass by tunnelling between modes, which this method overestimates in a crystal of weakly bound layers, chains or molecules. The solution itself came to 0.97 W/(m K), as a mean over directions. That and the figures below may be far off, and count as no values. In our tests, crystals that were too anharmonic mostly came out at 0.4 to 0.9 times their measured conductivities, but CuI at 4 times. The force constants were fitted to the forces in 70 randomly displaced supercells, with Born charges found by perturbation theory with PBEsol+U, on the crystal as relaxed in that, with a U of 7 eV on Cu.", "By direction, the solution came to 0.95 W/(m K) along a, 1.29 along b and 0.79 along c, and its principal values are 0.71, 0.91 and 1.29. The lowest lies 25° from the normal to a and b. The lowest isn't settled, since much of it is tunnelling between modes, which this method overestimates across weakly bound layers or chains.", "The heat capacity is 3.06 MJ/(m³ K). In displacements as large as classical thermal motion's, the cubic forces are 24% of the harmonic ones. The strongest bonds set that figure, which says little of a loosely held atom. Over all the modes, most of which carry little heat, the phonons' widths are on average 9.1% of their frequencies, and would be 5.4% without four-phonon scattering. Four-phonon collisions make 27% of the scattering of those that carry the heat.", "Half of the heat is carried by phonons below 46 cm⁻¹, and nine tenths below 232, in a spectrum that reaches 720 and whose widest gap runs from 624 to 675. Half is carried by free paths of over 3.4 nm, in modes that hold 1.3% of the heat capacity. Half is carried by phonons that are faster than 1.8 km/s, and half by those that live longer than 1.7 ps. These medians follow whichever modes still carry the heat, so more scattering can raise them.", "By frequency, in steps of 50 cm⁻¹ from zero, the shares of the heat are 54, 28, 4, 3, 3, 3, 0, 0 and 1%, with 5% above 450. By branch, counted from the lowest at each wavevector, the first 6 carry 24, 26, 23, 4, 2 and 2%, and the other 39 together 19%.", "These are the 8 modes with the largest shares of the heat on this mesh of 495 wavevectors, each with its number of equivalent wavevectors, its frequency, speed and lifetime, and their joint share: branch 3 at q = (0, 1/9, 0), ×2, 32 cm⁻¹, 4.0 km/s, 4.6 ps, 2.1%; branch 3 at q = (1/11, 1/9, 0), ×2, 28 cm⁻¹, 3.6 km/s, 5.3 ps, 2.1%; branch 1 at q = (1/11, 0, 0), ×2, 11 cm⁻¹, 2.2 km/s, 14 ps, 1.9%; branch 3 at q = (1/11, 0, 0), ×2, 21 cm⁻¹, 3.0 km/s, 6.8 ps, 1.7%; branch 2 at q = (1/11, 0, 0), ×2, 13 cm⁻¹, 2.2 km/s, 9.7 ps, 1.3%; branch 2 at q = (1/11, 1/9, 0), ×2, 18 cm⁻¹, 2.3 km/s, 7.5 ps, 1.2%; branch 3 at q = (0, 0, 1/5), ×2, 24 cm⁻¹, 2.8 km/s, 4.0 ps, 1.1%; branch 2 at q = (0, 1/9, 0), ×2, 16 cm⁻¹, 2.1 km/s, 8.1 ps, 1.1%. The modes nearest Γ also stand for the longer waves that the mesh misses, so their shares, and those of the lowest frequencies, depend on the mesh. The four-phonon rates are sampled at random, so the lifetime and share of a mode that is scattered mostly that way can be far off.", "It would be 28% higher without four-phonon scattering, the same with one isotope of each element, and the same by relaxation times, which treat every collision as resisting the flow. Tunnelling between modes gives 46% of it, or 0.45 W/(m K), which is left out of the shares of the heat above. Our own correction for the longest sound waves, which phono3py's mesh samples poorly, gives 6% of the conductivity. In grains of 100 nm, whose walls scatter every phonon, it is 0.94 W/(m K), or 97% as much. That includes 0.45 W/(m K) of tunnelling, which was calculated again with the walls' scattering added to the modes' widths. Of the heat in those grains, tunnelling aside, half is carried below 49 cm⁻¹ and nine tenths below 239, and the lowest three branches carry 71%. Tunnelling isn't calculated again for the mean values without four-phonon scattering and with one isotope of each element, but is held at 0.45 W/(m K).", "By the fitted force constants, the lowest optical mode at Γ is 66 cm⁻¹, with 52% of its kinetic energy on F (14% on F1) and 48% on Sb; and the lowest mode of the waves that double the cell, at q = (0, 0, 1/2), is 30 cm⁻¹, moving the atoms mostly along b, with 44% of its kinetic energy on Sb, 41% on F and 15% on Cu. Under 40 cm⁻¹ the fit can be off by tens of cm⁻¹, and can hide a weak instability. A mode can be low because its atoms are heavy, so these shares needn't show which atom is held most loosely.", "At 600 K its phonons are strongly damped. Heat then also shifts their frequencies, which is left out, and can change the value by a third or more.", "A separate calculation of its harmonic spectrum, by frozen waves, found no imaginary mode at its own wavevectors."]}, "run_times": {"this_property": ["Drawing of randomly displaced supercells: 3 s on 4 vCPUs (AMD EPYC).", "r²SCAN+rVV10 single point, 74 runs (spin-polarised): from 26 s (90 atoms, 2×2×2 k-mesh) to 3.2 min (150 atoms, 9 k-points) on 16 vCPUs (AMD EPYC), summing to 84 min.", "PBEsol+U single point, 2 runs (30 atoms, 24 k-points, spin-polarised): 9 to 11 s each on 16 vCPUs (AMD EPYC).", "PBEsol+U search for the lowest filling of the orbitals (30 atoms, 8 k-points, spin-polarised, light settings): 86 s on 4 vCPUs (AMD EPYC).", "PBEsol+U relaxation, 3 runs (30 atoms, spin-polarised): from 17 s (24 k-points, 2 steps) to 41 s (108 k-points, 2 steps) on 16 vCPUs (AMD EPYC), summing to 90 s.", "PBEsol+U single point with band energies, 2 runs (30 atoms, 108 k-points, spin-polarised): 39 s (bands at 14 k-points) and 54 s (bands at 68 k-points) on 16 vCPUs (AMD EPYC).", "PBEsol+U DFPT permittivity and Born charges with their ground state (30 atoms, 40 k-points, further k-points of its own for the field's response, spin-polarised): 2.7 min on 16 vCPUs (AMD EPYC).", "phono3py and FourPhonon, phonon Boltzmann transport with three-phonon scattering and randomly sampled four-phonon processes, after a fit of force constants to given forces (15 atoms, 495 three-phonon q-points): 8.5 min on 16 vCPUs (AMD EPYC).", "Together these used 26 vCPU-hours."]}}